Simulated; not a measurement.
{"formula": "SnP2O6", "space_group": "P2_1/c", "property": "band gap", "method": {"name": "HSE06, without phonons or spin–orbit coupling, but for the values that name the coupling", "program": "dft", "known_error": "In our tests on crystals other than halides to which it gave 4 to 6 eV, HSE06 missed 14 measured band gaps by 0.4 eV on average, nearly always too narrow, and 28 edges of absorption by as much, either way."}, "notes": ["HSE06's band edges were sought on its k-mesh, at points where the ground state's bands lie at or near their edges, and where its own levels pointed to a narrower gap. So a place that symmetry doesn't fix is usually taken from those bands, and is only rough.", "The change that spin–orbit coupling makes to the gap is from HSE06 made self-consistent with it.", "Coordinates of k are in the reciprocal axes of the conventional cell."], "structure": {"cell": {"a": 5.459, "b": 12.865, "c": 7.387, "beta": 93.21}, "sites": [["Sn", "4e", 0.1204, 0.0637, 0.2295], ["P", "4e", 0.37, 0.6412, 0.9828], ["P", "4e", 0.4668, 0.6463, 0.6013], ["O", "4e", 0.1405, 0.5857, 0.9231], ["O", "4e", 0.2989, 0.555, 0.5744], ["O", "4e", 0.2986, 0.1521, -0.0101], ["O", "4e", 0.2963, 0.7445, 0.5445], ["O", "4e", 0.4717, 0.0935, 0.3673], ["O", "4e", 0.466, 0.162, 0.6865]], "relaxed_in": "r²SCAN+rVV10", "starting_structure": "a calculated one from the Alexandria database"}, "values": {"band_gap_eV": 5.54, "gap_type": "indirect", "valence_top_at": "near k = (0.34, 0.01, −0.13)", "conduction_bottom_at": "near k = (0.07, 0.02, 0.3)", "least_direct_gap_eV": 5.68, "least_direct_gap_at": "near k = (0.03, 0.04, 0.27)", "band_gap_with_spin_orbit_eV": 5.51, "least_direct_gap_with_spin_orbit_eV": 5.65}, "ground_state": {"method": "r²SCAN+rVV10", "program": "dft", "energy_above_hull_meV_per_atom": 21, "band_gap_eV": 4.74, "band_gap_with_spin_orbit_eV": 4.71, "magnetic_order": "none"}, "run_times": {"this_property": ["HSE06 single point with band energies, 2 runs (36 atoms): 27 s (8 k-points, bands at 3 k-points) and 38 s (12 k-points, bands at 9 k-points) on 16 vCPUs (AMD EPYC).", "HSE06+SOC single point with band energies (36 atoms, 8 k-points, bands at 3 k-points): 3.3 min on 32 vCPUs (Intel Xeon).", "Together these used 2.1 vCPU-hours."]}}